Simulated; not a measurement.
{"molecule": "PH(NEt2)2", "what": "How bis(diethylamino)phosphine ionises, takes up an electron and breaks into ions, in the gas", "formula": "C8H21N2P", "ligands": {"NEt2": "diethylamido"}, "about": "Each species is calculated as one molecule in vacuum, in its lowest form found. Molecules are chosen to fill series, and some have never been made.", "series": ["The ions of MH(NEt2)2, in the gas", "The ions of PHX2, in the gas", "The ions of PH₃₋ₙ(NEt2)ₙ, in the gas", "Ions by the loss of H from MH(NEt2)2, in the gas", "Ions by the loss of H from PHX2, in the gas", "Ions by the loss of H from PH₃₋ₙ(NEt2)ₙ, in the gas", "Ions by the loss of NEt2 from MH(NEt2)2, in the gas", "Ions by the loss of X from PHX2, in the gas"], "method": {"program": "PySCF 2.15.1, with density fitting. Our own code converges most of its orbitals, by direct minimisation, moves the atoms, and does some of its sums in a faster order.", "structures": "Relaxed in ωB97X-D3(BJ) and def2-TZVP (def2-SVP on C and H past 12 atoms), with core potentials beyond Kr, and with diffuse s and p functions for an anion. Differences of its forces gave the harmonic vibrations. Hirshfeld's charges and spins rest on spherical, spin-restricted Hartree–Fock atoms in their ground configurations, with fractional fillings.", "search": "A neutral's shapes, conformers and spins were searched with the learned potential OrbMol-v2, and then with DFT. Each ion was relaxed in its likely spins, first in def2-SVP, from the neutral's structure, from forms that the potential proposed and, with up to 8 atoms, from stretched and bent ones. It's the lowest form that any start reached, even if its bonds changed. Other isomers weren't searched for, and may lie lower.", "energies": "Differences of single points on those structures, with all electrons and scalar relativity (X2C), in x2c-TZVPPall with diffuse s, p and d functions (on H, x2c-TZVPall with a diffuse s). Each electronic state is the lowest found in ωB97X-D3(BJ), and the other methods start from it. Open shells are unrestricted, and so is a singlet where that was found to lower it. The main method is ωB97M-V, whose VV10 term is added after convergence, and B2GP-PLYP is a double hybrid. Each species has the spin that is lowest in ωB97M-V, unless all three other functionals put another lower. PBE0, and r²SCAN more so, tend to spread a hole or an extra electron too widely, which makes such ions too stable. An anion counts only if it holds its electron, in ωB97M-V and at its own structure, since the energy of one that doesn't depends on the basis.", "shared_terms": "Every method's value includes the same spin–orbit shift, from two-component X2C with Boettger's screening, in a split-valence basis, with 30% exact and 70% non-collinear Slater exchange, whose spin part is scaled where a transition metal's spin would otherwise change. In tests that scaling itself lowered a state by up to 0.14 eV (2% of an ionisation energy), and which states had it isn't recorded. The shift can also miss much of a degenerate level's lowering, which matters most in small radicals of heavy metals. Adiabatic values and thresholds are for 0 K, with the same unscaled zero-point energies. Vertical ones have none. An affinity is positive where the anion lies below the neutral.", "neutrals_whose_search_was_refined_in_PBE0-D3(BJ)_in_dft": ["PH(NEt2)2", "P(NEt2)2", "NEt2"]}, "checks_against_measurements": ["On 58 measured vertical ionisation energies of main-group molecules (all closed-shell, and mostly halides, hydrides and organics), ωB97M-V is off by a mean of 0.14 eV (1.3%), which passes the limit of 3% that was set beforehand, as do its trends. It had no case like this one, so this counts as unchecked.", "On 34 measured adiabatic ionisation energies of main-group molecules (mostly small hydrides, halides and alkyls, and none of Ga, In, Sn or Zn), ωB97M-V is off by a mean of 0.16 eV (1.6%), which passes the limit of 3% that was set beforehand, as do its trends. It had no case like this one, so this counts as unchecked.", "On 16 measured thresholds of dissociative ionisation (of halomethanes, three hydrides and three carbonyls), ωB97M-V is off by a mean of 0.25 eV (2.1%), which passes the limit of 3% that was set beforehand, as do its trends. It had no case like this one, so this counts as unchecked.", "Vertical affinities and the other thresholds have no check of their own."], "check_of_the_search": "120 of these molecules, of up to 25 atoms, were drawn at random and calculated again from other starts, with twice the search. Of 63 main-group ones, 59 kept their ionisation energies and adiabatic affinity within 0.05 eV (about 0.5% of an ionisation energy), and in 1 a value changed by over 0.2 eV or only one search found the ion. Of 57 with a transition metal, 54 kept their ionisation energies and adiabatic affinity within 0.05 eV (about 0.5% of an ionisation energy), and in none a value changed by over 0.2 eV or only one search found the ion.", "check_in_a_second_code": "Psi4 1.11 repeated ωB97M-V's single points for 56 small molecules drawn at random, from its own first guess and with no search for the electronic state. Of 99 adiabatic ionisation energies and affinities, 88 agree within 0.02 eV (about 0.2% of an ionisation energy, or 1% of an affinity), and 9 differ by over 0.1 eV. In 8 of those Psi4's total energies are the higher, as they would be if it stopped in a higher state. The median difference is 0.3 meV. ", "ionisation": {"vertical_ionisation_energy": {"eV": {"ωB97M-V": 7.86, "PBE0-D3(BJ)": 7.51, "r²SCAN-D4": 7.3, "B2GP-PLYP-D3(BJ)": 7.81}, "agreement": "They agree on its sign, and span 0.56 eV (7% of ωB97M-V's).", "of_which_eV": {"spin–orbit": 0.0}}, "adiabatic_ionisation_energy": {"eV": {"ωB97M-V": 7.09, "PBE0-D3(BJ)": 6.87, "r²SCAN-D4": 6.75, "B2GP-PLYP-D3(BJ)": 6.94}, "agreement": "They agree on its sign, and span 0.34 eV (5% of ωB97M-V's).", "of_which_eV": {"zero-point": 0.0, "spin–orbit": 0.0}}, "the_ion's_relaxation_from_the_neutral's_structure_in_ωB97M-V_eV": -0.77, "the_orbital_that_is_emptied_in_ωB97M-V": {"percent_on": {"N 2p": 73, "C 2p": 10, "H 1s": 8, "P 3p": 4}, "rms_radius_Å": 2.1, "without_that_electron_it_is_a": "doublet"}}, "attachment": {"notes": ["At the neutral's structure, PH(NEt2)2⁻ isn't bound in these calculations, so no vertical affinity is given.", "No form of PH(NEt2)2⁻ was found that holds its electron and lies less than 1 eV above PH(NEt2)2, in ωB97X-D3(BJ) and without zero-point energy."]}, "breaking": {"a_threshold_is": "The least energy that an electron has to bring, for two parts at rest in their lowest forms. An ion can appear later than that, since no barrier or rate of breaking is calculated, and attachment happens only at the molecule's resonances, which aren't calculated either. A negative threshold means that the step gives out energy. To break a bond into neutrals or an ion pair, an electron usually has to excite the molecule first, which can take several eV more than the energy given. Only the breaks that are listed were calculated, and another, such as one within a ligand or the loss of H2 or HX, may need less.", "breaks": [{"parts": [{"species": "P(NEt2)2", "name": "bis(diethylamido)phosphorus", "spins": {"P(NEt2)2": "doublet", "P(NEt2)2⁺": "singlet", "P(NEt2)2⁻": "singlet"}, "in_ωB97M-V_eV": {"adiabatic ionisation energy": 5.21, "adiabatic electron affinity": 0.6}}, {"species": "H", "name": "hydrogen atom", "spins": {"H": "doublet", "H⁺": "singlet", "H⁻": "singlet"}, "in_ωB97M-V_eV": {"adiabatic ionisation energy": 13.45, "adiabatic electron affinity": 0.76}}], "thresholds": [{"bond dissociation energy at 0 K": "PH(NEt2)2 → P(NEt2)2 + H", "eV": {"ωB97M-V": 3.2, "PBE0-D3(BJ)": 3.05, "r²SCAN-D4": 3.01, "B2GP-PLYP-D3(BJ)": 3.1}, "agreement": "They agree on its sign, and span 0.19 eV (6% of ωB97M-V's).", "of_which_eV": {"zero-point": -0.29, "spin–orbit": 0.0}}, {"dissociative ionisation": "e⁻ + PH(NEt2)2 → P(NEt2)2⁺ + H + 2 e⁻", "eV": {"ωB97M-V": 8.41, "PBE0-D3(BJ)": 8.37, "r²SCAN-D4": 8.32, "B2GP-PLYP-D3(BJ)": 8.26}, "agreement": "They agree on its sign, and span 0.15 eV (2% of ωB97M-V's).", "of_which_eV": {"zero-point": -0.2, "spin–orbit": 0.0}, "dissociation_energy_of_PH(NEt2)2⁺_into_these_in_ωB97M-V_eV": 1.32}, {"dissociative ionisation": "e⁻ + PH(NEt2)2 → P(NEt2)2 + H⁺ + 2 e⁻", "eV": {"ωB97M-V": 16.65, "PBE0-D3(BJ)": 16.69, "r²SCAN-D4": 16.62, "B2GP-PLYP-D3(BJ)": 16.68}, "agreement": "They agree on its sign, and span 0.07 eV (0% of ωB97M-V's).", "of_which_eV": {"zero-point": -0.29, "spin–orbit": 0.0}, "dissociation_energy_of_PH(NEt2)2⁺_into_these_in_ωB97M-V_eV": 9.57}, {"dissociative attachment": "e⁻ + PH(NEt2)2 → P(NEt2)2⁻ + H", "eV": {"ωB97M-V": 2.61, "PBE0-D3(BJ)": 2.57, "r²SCAN-D4": 2.53, "B2GP-PLYP-D3(BJ)": 2.6}, "agreement": "They agree on its sign, and span 0.08 eV (3% of ωB97M-V's).", "of_which_eV": {"zero-point": -0.38, "spin–orbit": 0.0}}, {"dissociative attachment": "e⁻ + PH(NEt2)2 → P(NEt2)2 + H⁻", "eV": {"ωB97M-V": 2.44, "PBE0-D3(BJ)": 2.47, "r²SCAN-D4": 2.33, "B2GP-PLYP-D3(BJ)": 2.59}, "agreement": "They agree on its sign, and span 0.26 eV (11% of ωB97M-V's).", "of_which_eV": {"zero-point": -0.29, "spin–orbit": 0.0}}, {"ion pair": "e⁻ + PH(NEt2)2 → P(NEt2)2⁺ + H⁻ + e⁻", "eV": {"ωB97M-V": 7.65, "PBE0-D3(BJ)": 7.78, "r²SCAN-D4": 7.64, "B2GP-PLYP-D3(BJ)": 7.76}, "agreement": "They agree on its sign, and span 0.14 eV (2% of ωB97M-V's).", "of_which_eV": {"zero-point": -0.2, "spin–orbit": 0.0}}]}, {"parts": [{"species": "PH(NEt2)", "name": "(diethylamido)hydridophosphorus", "spins": {"PH(NEt2)": "doublet", "PH(NEt2)⁺": "singlet", "PH(NEt2)⁻": "singlet"}, "in_ωB97M-V_eV": {"adiabatic ionisation energy": 6.44, "adiabatic electron affinity": 0.74}}, {"species": "NEt2", "name": "diethylaminyl radical", "spins": {"NEt2": "doublet", "NEt2⁺": "singlet", "NEt2⁻": "singlet"}, "in_ωB97M-V_eV": {"adiabatic ionisation energy, to NEt2⁺ (rearranged)": 5.09, "adiabatic electron affinity": 0.66}, "notes": ["NEt2⁺ has 1 stretched or broken C–H bond (1.97 Å) and 1 new N–H contact at a bonding distance (1.02 Å).", "In the search's def2-SVP, the lowest form with the neutral's bonds is a triplet 3.6 eV higher, which may not be a minimum."]}], "thresholds": [{"bond dissociation energy at 0 K": "PH(NEt2)2 → PH(NEt2) + NEt2", "eV": {"ωB97M-V": 2.82, "PBE0-D3(BJ)": 2.65, "r²SCAN-D4": 2.44, "B2GP-PLYP-D3(BJ)": 2.76}, "agreement": "They agree on its sign, and span 0.38 eV (13% of ωB97M-V's).", "of_which_eV": {"zero-point": -0.21, "spin–orbit": 0.0}}, {"dissociative ionisation": "e⁻ + PH(NEt2)2 → PH(NEt2)⁺ + NEt2 + 2 e⁻", "eV": {"ωB97M-V": 9.26, "PBE0-D3(BJ)": 9.23, "r²SCAN-D4": 9.02, "B2GP-PLYP-D3(BJ)": 9.2}, "agreement": "They agree on its sign, and span 0.24 eV (3% of ωB97M-V's).", "of_which_eV": {"zero-point": -0.15, "spin–orbit": 0.0}, "dissociation_energy_of_PH(NEt2)2⁺_into_these_in_ωB97M-V_eV": 2.17}, {"dissociative ionisation": "e⁻ + PH(NEt2)2 → PH(NEt2) + NEt2⁺ (rearranged) + 2 e⁻", "eV": {"ωB97M-V": 7.91, "PBE0-D3(BJ)": 7.81, "r²SCAN-D4": 7.7, "B2GP-PLYP-D3(BJ)": 7.82}, "agreement": "They agree on its sign, and span 0.21 eV (3% of ωB97M-V's).", "of_which_eV": {"zero-point": -0.08, "spin–orbit": 0.0}, "dissociation_energy_of_PH(NEt2)2⁺_into_these_in_ωB97M-V_eV": 0.82}, {"dissociative attachment": "e⁻ + PH(NEt2)2 → PH(NEt2)⁻ + NEt2", "eV": {"ωB97M-V": 2.07, "PBE0-D3(BJ)": 2.0, "r²SCAN-D4": 1.8, "B2GP-PLYP-D3(BJ)": 2.12}, "agreement": "They agree on its sign, and span 0.32 eV (15% of ωB97M-V's).", "of_which_eV": {"zero-point": -0.29, "spin–orbit": 0.0}}, {"dissociative attachment": "e⁻ + PH(NEt2)2 → PH(NEt2) + NEt2⁻", "eV": {"ωB97M-V": 2.16, "PBE0-D3(BJ)": 2.07, "r²SCAN-D4": 1.84, "B2GP-PLYP-D3(BJ)": 2.09}, "agreement": "They agree on its sign, and span 0.32 eV (15% of ωB97M-V's).", "of_which_eV": {"zero-point": -0.29, "spin–orbit": 0.0}}, {"ion pair": "e⁻ + PH(NEt2)2 → PH(NEt2)⁻ + NEt2⁺ (rearranged) + e⁻", "eV": {"ωB97M-V": 7.17, "PBE0-D3(BJ)": 7.17, "r²SCAN-D4": 7.06, "B2GP-PLYP-D3(BJ)": 7.18}, "agreement": "They agree on its sign, and span 0.12 eV (2% of ωB97M-V's).", "of_which_eV": {"zero-point": -0.16, "spin–orbit": 0.0}}]}], "notes": ["In ωB97M-V the lowest dissociative ionisation here is e⁻ + PH(NEt2)2 → PH(NEt2) + NEt2⁺ (rearranged) + 2 e⁻, at 7.91 eV. It's the lowest in the other methods too.", "Of the thresholds given, the lowest whose ion keeps its own bonds is e⁻ + PH(NEt2)2 → P(NEt2)2⁺ + H + 2 e⁻, at 8.41 eV.", "In ωB97M-V the lowest dissociative attachment here is e⁻ + PH(NEt2)2 → PH(NEt2)⁻ + NEt2, at 2.07 eV. Another is lower in B2GP-PLYP-D3(BJ)."]}, "structures": [{"species": "PH(NEt2)2", "spin": "singlet", "in_ωB97X-D3(BJ)": {"parts": [{"part": "P", "count": 1, "Hirshfeld_charge_e": 0.14}, {"part": "H", "count": 1, "distances_Å": {"P–H": 1.418}, "Hirshfeld_charge_e": -0.02}, {"part": "NEt2", "count": 2, "distances_Å": {"P–N": 1.695}, "Hirshfeld_charge_e": -0.06}], "angles_degrees": {"H–P–N": [95, 96], "N–P–N": [113]}, "zero_point_energy_eV": 7.944, "atoms_Å": "P 0.000 0.000 0.000; H 0.545 1.286 0.245; C 2.896 -2.468 -0.921; C 1.451 -2.002 -1.080; N 1.287 -0.557 -0.952; C 1.968 0.267 -1.943; C 1.479 0.071 -3.379; H 2.944 -3.568 -0.933; H 3.542 -2.103 -1.736; H 3.315 -2.111 0.033; H 0.830 -2.465 -0.298; H 1.053 -2.367 -2.047; H 1.839 1.319 -1.645; H 3.055 0.073 -1.898; H 1.691 -0.946 -3.743; H 1.983 0.776 -4.059; H 0.394 0.235 -3.451; C -2.223 -1.233 -2.405; C -2.403 -0.357 -1.164; N -1.303 0.570 -0.922; C -1.286 1.774 -1.744; C -2.275 2.835 -1.263; H -3.091 -1.897 -2.547; H -1.323 -1.861 -2.309; H -2.114 -0.626 -3.318; H -3.345 0.213 -1.243; H -2.502 -0.999 -0.274; H -0.270 2.194 -1.725; H -1.491 1.525 -2.802; H -3.309 2.456 -1.272; H -2.037 3.142 -0.233; H -2.240 3.725 -1.912"}}, {"species": "PH(NEt2)2⁺", "spin": "doublet", "⟨S²⟩_in_ωB97M-V": 0.76, "starts_relaxed": {"by the learned potential": 38, "by DFT": 3}, "in_ωB97X-D3(BJ)": {"parts": [{"part": "P", "count": 1, "Hirshfeld_charge_e": 0.38, "Hirshfeld_spin": 0.42}, {"part": "H", "count": 1, "distances_Å": {"P–H": 1.415}, "Hirshfeld_charge_e": 0.04, "Hirshfeld_spin": 0.06}, {"part": "NEt2", "count": 1, "distances_Å": {"P–N": 1.657}, "Hirshfeld_charge_e": 0.38, "Hirshfeld_spin": 0.45}, {"part": "NEt2", "count": 1, "distances_Å": {"P–N": 1.618}, "Hirshfeld_charge_e": 0.2, "Hirshfeld_spin": 0.07}], "angles_degrees": {"H–P–N": [99, 111], "N–P–N": [111]}, "zero_point_energy_eV": 7.941, "atoms_Å": "P 0.000 0.000 0.000; H 0.412 1.354 0.005; C 1.179 -3.080 -1.068; C 0.774 -1.837 -1.857; N 1.058 -0.592 -1.130; C 2.433 -0.066 -1.169; C 2.668 0.760 -2.429; H 0.968 -3.979 -1.665; H 2.253 -3.079 -0.827; H 0.613 -3.149 -0.127; H -0.301 -1.854 -2.086; H 1.318 -1.778 -2.811; H 2.597 0.547 -0.269; H 3.127 -0.917 -1.107; H 2.521 0.163 -3.341; H 3.703 1.132 -2.435; H 1.991 1.627 -2.465; C -2.826 -2.274 -0.324; C -2.511 -0.916 0.288; N -1.531 -0.141 -0.502; C -2.019 0.574 -1.701; C -2.650 1.919 -1.367; H -3.598 -2.786 0.271; H -1.933 -2.918 -0.344; H -3.209 -2.179 -1.352; H -3.422 -0.304 0.383; H -2.110 -1.036 1.307; H -1.172 0.701 -2.393; H -2.739 -0.085 -2.210; H -3.504 1.804 -0.683; H -1.921 2.596 -0.895; H -3.018 2.403 -2.284"}}], "run_times": ["ωB97X-D3(BJ) relaxations of a neutral species, with its vibrations, and its single points in four functionals and with spin–orbit coupling, and its ions at that structure, its Hartree–Fock orbitals and its dipole in small fields, in PySCF, 2 runs (31 to 32 atoms): 1,545 to 2,180 s each on 16 vCPUs (AMD EPYC, Intel Xeon).", "search over the ions' shapes, conformers and spins, with the learned potential OrbMol-v2, 4 runs (15 to 32 atoms): 140 to 317 s each on 4 vCPUs (AMD EPYC).", "ωB97X-D3(BJ) relaxations of a cation, with its vibrations, and its single points in four functionals and with spin–orbit coupling, in PySCF, 2 runs (31 to 32 atoms): 1,665 to 2,566 s each on 16 vCPUs (AMD EPYC, Intel Xeon).", "ωB97X-D3(BJ) relaxations of an anion, in PySCF (32 atoms): 467 s on 16 vCPUs (AMD EPYC).", "ωB97X-D3(BJ) relaxations of an anion, with its vibrations, and its single points in four functionals and with spin–orbit coupling, in PySCF (31 atoms): 1,744 s on 16 vCPUs (AMD EPYC).", "ωB97X-D3(BJ) relaxations of a neutral species, with its vibrations, and its single points in four functionals and with spin–orbit coupling, and its ions at that structure, its Hartree–Fock orbitals and its dipole in small fields, in PySCF, 2 runs (1 to 15 atoms): 6 to 705 s each on 4 vCPUs (AMD EPYC).", "ωB97X-D3(BJ) relaxations of a cation, with its vibrations, and its single points in four functionals and with spin–orbit coupling, in PySCF, 2 runs (1 to 15 atoms): 4 to 371 s each on 4 vCPUs (AMD EPYC).", "ωB97X-D3(BJ) relaxations of an anion, with its vibrations, and its single points in four functionals and with spin–orbit coupling, in PySCF, 2 runs (1 to 15 atoms): 4 to 432 s each on 4 vCPUs (AMD EPYC).", "search over shapes, conformers and spins, with the learned potential OrbMol-v2 (17 atoms): 51 s on 4 vCPUs (AMD EPYC).", "ωB97X-D3(BJ) relaxations of a neutral species, with its vibrations, and its single points in four functionals and with spin–orbit coupling, and its ions at that structure, its Hartree–Fock orbitals and its dipole in small fields, in PySCF (17 atoms): 671 s on 8 vCPUs (AMD EPYC).", "ωB97X-D3(BJ) relaxations of a cation, with its vibrations, and its single points in four functionals and with spin–orbit coupling, in PySCF (17 atoms): 327 s on 8 vCPUs (AMD EPYC).", "ωB97X-D3(BJ) relaxations of an anion, with its vibrations, and its single points in four functionals and with spin–orbit coupling, in PySCF (17 atoms): 544 s on 8 vCPUs (AMD EPYC)."]}